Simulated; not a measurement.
{"formula": "K4Np3PuSe8", "space_group": "R-3m", "property": "magnetic ground state among collinear orders", "method": {"name": "r²SCAN+rVV10", "program": "dft", "known_error": "On compounds of Ce, Yb and the actinides in our tests, it told rightly whether a magnet has a net moment or is an antiferromagnet in 29 of 41, and gave moments to 30 of 43 that have no magnetic order."}, "notes": ["The moments are spins alone, and a site's is that within a sphere whose radius is about 0.4 of its atom's shortest bond.", "A label such as Se1 counts that element's sites, in the structure's order.", "A partly filled 5f shell has several states in r²SCAN, and a calculation can end in one that is up to 0.1 eV per atom above the lowest, with another gap and another ranking of the magnetic orders.", "The moments on neptunium and plutonium are the spins alone, without the orbital moment, which opposes the spin and is usually as large or larger. The real moments on neptunium and plutonium, and their order, may be quite different, or they may vanish. With five 5f electrons plutonium's real moment is about 1 μB at most, and with six it is zero, so a larger spin here doesn't mean a larger real moment.", "r²SCAN puts the filled 5f levels of neptunium and plutonium too high and the empty ones too low, so the real gap may be much wider than r²SCAN's."], "caution": "Some of these results are doubtful; see the notes after them.", "values": {"magnetic_order": "ferromagnetic", "kind_of_order_is_decided_in_this_method": false, "net_moment_μB_per_formula_unit": 17.0, "magnetisation_T": 0.41, "site_moments_μB": {"Np": 3.74, "Pu": 4.89, "Se1": -0.04, "Se2": -0.05}, "list_of_orders_from_another_structure_or_filling": [{"order": "spins opposed in 2/3 of the Np–Np pairs at 4.29 Å, 2/3 of the Np–Pu pairs at 4.29 Å and 1/3 of the Np–Np pairs at 7.97 Å", "energy_meV_per_magnetic_atom": -142}, {"order": "spins opposed in 2/3 of the Np–Np pairs at 4.29 Å, 1/3 of the Np–Pu pairs at 4.29 Å and 2/3 of the Np–Np pairs at 7.97 Å", "energy_meV_per_magnetic_atom": -139}, {"order": "spins opposed in none of the Np–Np pairs at 4.29 Å, none of the Np–Pu pairs at 4.29 Å and all of the Np–Np pairs at 7.97 Å", "energy_meV_per_magnetic_atom": -110}, {"order": "Np opposed to Pu (spins opposed in none of the Np–Np pairs at 4.29 Å, all of the Np–Pu pairs at 4.29 Å and none of the Np–Np pairs at 7.97 Å)", "energy_meV_per_magnetic_atom": -103}, {"order": "parallel spins", "energy_meV_per_magnetic_atom": 0}]}, "structure": {"cell": {"a": 8.603, "c": 22.614}, "sites": [["K", "3a", 0, 0, 0], ["K", "9e", 0.5, 0, 0], ["Np", "9d", 0.5, 0, 0.5], ["Pu", "3b", 0, 0, 0.5], ["Se", "6c", 0, 0, 0.2376], ["Se", "18h", 0.1668, 0.8332, 0.0962]], "relaxed_in": "r²SCAN+rVV10", "starting_structure": "a calculated one from the Alexandria database"}, "ground_state": {"method": "r²SCAN+rVV10", "program": "dft", "energy_above_hull_meV_per_atom": 0}, "notes_on_the_results": {"notes": ["By their coarse meshes of k-points, the list's energies can be several meV off.", "The magnetic order is undecided, since no other order was obtained on this structure. The values are for the one that reached it.", "This is the lowest state found from eight collinear starts. The list's distances and energies, per Np or Pu atom, are from rougher runs with fewer k-points, on the structure to which parallel spins first relaxed. With the two compared states relaxed and with the full k-points, the lowest of them no longer lies lower. The list leaves out further states, from −95 up. In the list, the state at −110 is a metal.", "Parallel spins gain 189 meV per Np or Pu atom by a distortion that changes the crystal's symmetry, to which an opposed start led. Much of that gain may come from another filling of the f orbitals, and not from the atoms' moves. No other order was obtained there, so none is compared with it.", "A distortion to a lower symmetry strains the crystal by up to 0.2%, which is averaged out in the structure that is given.", "The list is from before parallel spins gained 189 meV per Np or Pu atom, so its differences hold much of that gain, and aren't couplings of the spins.", "Its bands and formation energy have no values with spin–orbit coupling, since the further runs for that didn't find the crystal's gap again, even without the coupling.", "The sizes of their spin moments in μB with the coupling, and in brackets without it, are: Np 3.60 (3.74), Pu 4.71 (4.88), net 16.49 (17.00) per formula unit."]}}